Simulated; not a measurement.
{"formula": "ErRhSi", "space_group": "Pnma", "property": "Bader charges", "method": {"name": "r²SCAN, with Bader's analysis of the density", "program": "our DFT code", "known_error": "In our tests on ten compounds of lanthanides with 4f in the core, our DFT code's charge on the lanthanide was 0.03 to 0.08 e higher than VASP's, and no other element's differed by more."}, "notes": ["A Bader charge is not an oxidation state: in a salt it's usually smaller, and in an alloy it also counts how the atoms share the space.", "Our own script averages the atoms' charges, and gives any maximum of the density on a bond between two like atoms of a non-metal or metalloid to those atoms.", "Electrons between the atoms, as in an electride, count as an atom's unless the density has a maximum there.", "The remaining notes are on the crystal's structure and ground state.", "Er is calculated as trivalent, with its 4f electrons held in the core, so their moment and levels are left out. Its PAW file is pslibrary's, regenerated with an added f projector that was set by agreement with VASP."], "structure": {"cell": {"a": 6.812, "b": 4.203, "c": 7.331}, "sites": [["Er", "4c", 0.0002, 0.25, 0.1911], ["Rh", "4c", 0.3468, 0.25, 0.9323], ["Si", "4c", 0.2049, 0.25, 0.6052]], "relaxed_in": "r²SCAN", "starting_structure": "a calculated one from the Materials Project"}, "values": {"mean_charges_e": {"Er": 1.59, "Rh": -1.26, "Si": -0.33}, "mean_basin_volumes_Å3": {"Er": 14.9, "Rh": 20.7, "Si": 16.8}}, "ground_state": {"method": "r²SCAN", "program": "our DFT code", "energy_above_hull_meV_per_atom": 0, "magnetic_order_without_4f_moments": "none"}, "run_times": {"this_property": ["Our DFT code, r²SCAN single point with Bader charges (12 atoms, 450 k-points): 14 s on 16 vCPUs (AMD EPYC)."]}}